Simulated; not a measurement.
{"formula": "Y2Pt9Cu", "space_group": "P4/mmm", "property": "plasma frequency and Fermi velocity", "method": {"name": "r²SCAN", "program": "The DFT code and BoltzTraP2 26.3.1", "known_error": "In our tests on 28 metals, its plasma frequencies missed the measured ones by 13% in the median and were mostly too high, most of all in the magnets Fe and FeSn, at 1.7 and 2.6 times the measured."}, "notes": ["BoltzTraP2 interpolated the bands from 1734 irreducible k-points. The sums over the Fermi surface are at 300 K, without spin–orbit coupling. The plasma frequency is Drude's, unscreened. All electrons are taken to have one mean free path λ, which isn't calculated. Correlations that make electrons heavier are left out."], "values": {"plasma_frequency_eV": 4.1, "rms_fermi_velocity_1e5_m_per_s": 3.46, "resistivity_times_mean_free_path_1e-16_ohm_m2": 11.7, "lowest_plasma_frequency_eV": 2.68, "highest_plasma_frequency_eV": 4.65, "resistivity_times_mean_free_path_along_best_axis_1e-16_ohm_m2": 9.52, "resistivity_times_mean_free_path_along_worst_axis_1e-16_ohm_m2": 21.6}, "structure": {"cell": {"a": 4.04, "c": 11.983}, "sites": [["Y", "2g", 0, 0, 0.3259], ["Pt", "1c", 0.5, 0.5, 0], ["Pt", "2e", 0, 0.5, 0.5], ["Pt", "2h", 0.5, 0.5, 0.3268], ["Pt", "4i", 0, 0.5, 0.1519], ["Cu", "1a", 0, 0, 0]], "relaxed_in": "r²SCAN", "starting_structure": "a calculated one from the Alexandria database"}, "ground_state": {"method": "r²SCAN", "program": "dft", "energy_above_hull_meV_per_atom": 32, "magnetic_order": "none"}, "notes_on_the_results": {"notes": ["The plasma frequency is 4.65 eV in the ab plane and 2.68 along c, with a root mean square of 4.10. On their own k-mesh, these sums have 0.87 states per eV and atom at the Fermi level.", "The resistivity times λ is 9.52 × 10⁻¹⁶ Ω m² in the ab plane and 21.6 along c, with a harmonic mean of 11.7."]}, "run_times": {"this_property": ["r²SCAN single point with band energies (12 atoms, 256 k-points, bands at 50 k-points): 34 s on 4 vCPUs (Intel Xeon).", "r²SCAN single point with band energies, 10 runs (12 atoms, 256 k-points): from 14 s (bands at 270 k-points) to 42 s (bands at 320 k-points) on 16 vCPUs, summing to 3.7 min.", "BoltzTraP2, band interpolation and Boltzmann transport, 5 runs (12 atoms): from 4 s (8 bands, 50 irreducible k-points) to 28 s (9 bands, 1,734 irreducible k-points) on 4 vCPUs (AMD EPYC), summing to 51 s.", "Together these used 65 vCPU-minutes."]}}